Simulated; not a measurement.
{"formula": "AgV6O15", "space_group": "P-1", "property": "orbital make-up of the electronic states", "method": {"name": "r²SCAN+U (U = 1 eV on V), with Löwdin's projections of the states", "program": "our DFT code", "known_error": "In our tests on eleven compounds of Cr to Ni, VASP's U, which acts on other orbitals than our DFT code's, gave the d states 1 to 9 points more of the valence edge, in one made the lowest empty state another band's, and moved the d states' centre up by up to 0.4 eV and the anion's p down by up to 0.6 in the five where those were compared, while another choice of orbitals often changes a share by 10 to 60% of itself."}, "notes": ["Our DFT code projects the states on free atoms' orbitals, made orthogonal by Löwdin's method, and our own script averages over energy, so counts and shares are approximate.", "A shell's centre is the mean energy of the middle 80% of its filled states, over all its element's atoms, and its marks are the means around their 10% and 90% points. Its count includes its share of the bonds, so a formally empty shell has one too.", "What a shell has below the lowest energy that is counted, as in the 2s bands of N, O and F, is left out, so its count can be short.", "Energies are from the Fermi level, and states are counted down to −12 eV. A shell may have gaps between its marks, so its centre is a mean and needn't be a level. Weight in a distant band can pull a mark far out, and the centre too.", "The U lowers the filled states of the shell that it acts on and raises the empty ones, so these figures depend on its size.", "Densities of states are of both spins, and are converged to about 5%, except beside narrow peaks and in dips. Those at the Fermi level are averaged over about 0.1 eV, so beside a steep edge they take in its tail.", "The rest of the states lies in shells that aren't named, such as most elements' outer s, or in no orbital, as between the atoms. Most metals' empty p shells aren't projected on, so their neighbours' counts and shares take in part of that weight.", "The remaining notes are on the crystal's structure and ground state.", "r²SCAN+U can choose the wrong magnetic order, or give one to a crystal that really has none."], "caution": "The crystal's structure or ground state is in some doubt; see the notes after the results.", "values": {"filled_shells": {"Ag 4d": {"electrons_per_atom": 9.8, "centre_eV": -2.21, "lower_mark_eV": -4.4, "upper_mark_eV": -1.5}, "V 3d": {"electrons_per_atom": 2.9, "centre_eV": -5.08, "lower_mark_eV": -6.7, "upper_mark_eV": -2.3}, "O 2p": {"electrons_per_atom": 4.7, "centre_eV": -4.46, "lower_mark_eV": -6.6, "upper_mark_eV": -2.6}}, "states_at_the_fermi_level_per_eV_per_atom": 0.091, "mean_states_per_eV_per_atom_in_ranges_from_the_fermi_level": {"−1.5 to 0 eV": 0.089, "−0.3 to 0 eV": 0.12, "0 to 0.3 eV": 0.079, "0 to 1.5 eV": 0.3}, "shares_at_the_fermi_level_percent": {"V 3d": 85, "O 2p": 13, "the rest": 1}, "states_at_the_fermi_level_per_eV_per_atom_of_its_element": {"Ag 4d": 0.005, "V 3d": 0.28, "O 2p": 0.018}}, "structure": {"cell": {"a": 7.174, "b": 7.91, "c": 10.066, "alpha": 70.26, "beta": 90.02, "gamma": 76.86}, "sites": [["Ag", "2i", 0.2495, 0.0021, 0.4031], ["V", "2i", 0.079, 0.6773, 0.896], ["V", "2i", 0.1052, 0.5781, 0.5887], ["V", "2i", 0.1914, 0.2351, 0.8804], ["V", "2i", 0.3079, 0.7685, 0.1156], ["V", "2i", 0.394, 0.4233, 0.4099], ["V", "2i", 0.4183, 0.3206, 0.1052], ["O", "2i", 0.0146, 0.876, 0.7763], ["O", "2i", 0.0491, 0.7993, 0.5247], ["O", "2i", 0.0666, 0.7322, 0.0746], ["O", "2i", 0.1179, 0.5285, 0.776], ["O", "2i", 0.1285, 0.4859, 0.426], ["O", "2i", 0.1575, 0.3758, 0.0546], ["O", "2i", 0.1957, 0.2191, 0.7277], ["O", "2i", 0.2501, 1.0003, 0.0011], ["O", "2i", 0.3058, 0.7784, 0.2723], ["O", "2i", 0.3418, 0.6371, 0.9403], ["O", "2i", 0.3706, 0.5173, 0.5724], ["O", "2i", 0.3826, 0.47, 0.2231], ["O", "2i", 0.4327, 0.2681, 0.9253], ["O", "2i", 0.4489, 0.202, 0.4748], ["O", "2i", 0.4546, 0.1215, 0.2238]], "relaxed_in": "r²SCAN+U (U = 1 eV on V)", "starting_structure": "a calculated one from the Materials Project"}, "ground_state": {"method": "r²SCAN+U", "program": "our DFT code", "energy_above_hull_meV_per_atom": 4, "magnetic_order": "ferromagnetic", "kind_of_order_is_decided_in_this_method": false}, "notes_on_the_results": {"notes": ["Within 1.5 eV of the Fermi level the density of states, per eV and atom and averaged over about 0.1 eV, is highest (0.82) at the upper end of that range. Unaveraged, it is under 0.002, as in a gap or a very light band, from about −1.32 to −0.57 eV.", "The remaining notes are on the crystal's structure and ground state.", "The magnetic order is undecided, since the lowest states are too close to rank with confidence.", "The electrons with a U may settle in several states, and this is the lowest that a search found in this cell.", "The ground state's Fermi level lies about 0.5 eV above a gap of about 0.8 eV, with 2 electrons between them for every 44 atoms.", "The crystal comes out as a metal with its U, which suits insulators: a U favours moments, and an order of charges or orbitals that would open a gap can be missed."]}, "run_times": {"this_property": ["Our DFT code, r²SCAN+U single point with density of states (44 atoms, 100 k-points, 630-point k-mesh for the density of states, spin-polarised): 20 min on 16 vCPUs (Intel Xeon)."]}}